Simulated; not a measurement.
{"formula": "SnBS3", "space_group": "P2_1/c", "property": "Mössbauer parameters", "of": {"nucleus": "119Sn"}, "method": {"name": "r²SCAN+rVV10", "program": "dft", "known_error": "In our tests its isomer shifts missed 27 measured ones by 0.12 mm/s on average, and its splittings were typically a quarter off, and too large for tin(II)."}, "notes": ["The parameters are for atoms at rest. Velocities are for the γ ray of 23.87 keV. The splitting has the sign of eQVzz, for the excited level's tabulated quadrupole moment Q of −132 mb (Stone, IAEA, INDC(NDS)-0833, 2021).", "The isomer shift is against CaSnO₃ or SnO₂, from the density at the nucleus by a straight line that is fitted to the measured shifts of 27 sites. How well it ranks similar crystals hasn't been tested.", "Spin–orbit coupling is left out, which can move the gradients at and beside Sn. In our tests it moved some heavy elements' by next to nothing, and Bi's in Bi₂Se₃ by over half.", "The remaining notes are on the crystal's structure and ground state.", "The gap in r²SCAN+rVV10 is typically 20 to 30% too narrow, by our tests."], "values": {"sites": {"Sn": {"isomer_shift_mm_per_s": 3.62, "quadrupole_splitting_mm_per_s": 0.87, "Vzz_1e21_V_per_m2": -9.71, "asymmetry": 0.7, "Vzz_axis": "at 27° to its shortest bond (to S)"}}}, "structure": {"cell": {"a": 7.852, "b": 6.329, "c": 10.783, "beta": 128.55}, "sites": [["Sn", "4e", 0.1361, 0.2428, 0.2015], ["B", "4e", 0.41, 0.6543, 0.4139], ["S", "4e", 0.1252, 0.6773, 0.219], ["S", "4e", 0.4109, 0.0982, 0.5186], ["S", "4e", 0.4252, 0.5637, 0.5926]], "relaxed_in": "r²SCAN+rVV10", "starting_structure": "a calculated one from the Alexandria database"}, "ground_state": {"method": "r²SCAN+rVV10", "program": "dft", "energy_above_hull_meV_per_atom": 114, "magnetic_order": "none"}, "notes_on_the_results": {"notes": ["By Löwdin's projections, Sn's valence shell holds 1.89 s and 1.59 p electrons, of which the p orbital along the axis of Vzz holds 0.61 electrons, and the two across it 0.49 each on average. These counts move charge from anions to cations, so they compare only between sites with like neighbours, and to about 0.03 electron. In our tests an imbalance of under 0.2 electron followed the gradient poorly. In a few test crystals an s electron was worth about +3.6 mm/s of shift, and a p electron −0.4."]}, "run_times": {"this_property": ["r²SCAN+rVV10 single point with electric field gradients (20 atoms, 90 k-points): 8 s on 16 vCPUs (AMD EPYC).", "r²SCAN+rVV10 single point (20 atoms, 90 k-points): 14 s on 16 vCPUs (AMD EPYC).", "Together these used 5.9 vCPU-minutes."]}}